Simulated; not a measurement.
{"formula": "Zr2VMn3", "space_group": "P6_3/mmc", "property": "magnetic moments under pressure", "method": {"name": "r²SCAN, from cells of slightly less and more volume with the shape and atoms relaxed, at 0 K", "program": "dft", "known_error": "In our tests of r²SCAN on three strongly magnetic metals, the net moment's fall with pressure was within 12% of the measured one in two of them, but three times too small in YFe₂, and in 29 crystals whose d ln m/d ln V was 1 or more, another meta-GGA found no magnetic order in half, and typically differed by a factor of two in the rest."}, "notes": ["r²SCAN can give V, Cr or Mn moments that are too large, or that the real metal lacks, and may then make it far too soft. In one test, on ten metals in which a third or more of the atoms were of those elements and had at least 1 μB, three bulk moduli were 24 to 43% below the measured ones, and the rest within 18%.", "The remaining notes are on the crystal's structure and ground state.", "r²SCAN can give a metal moments that are too large, or that the real one lacks, and can choose the wrong order."], "caution": "The crystal's structure or ground state is in some doubt; see the notes after the results.", "values": {"log_moment_slope_with_log_volume": 1.64, "hydrostatic_bulk_modulus_GPa": 76.5}, "structure": {"cell": {"a": 5.338, "c": 8.052}, "sites": [["Zr", "4f", "1/3", "2/3", 0.0617], ["V", "2a", 0, 0, 0], ["Mn", "6h", 0.8306, 0.6612, 0.25]], "relaxed_in": "r²SCAN", "starting_structure": "a guess, made by putting other elements into another crystal's structure, and relaxing or resizing it with learned potentials"}, "ground_state": {"method": "r²SCAN", "program": "dft", "energy_above_hull_meV_per_atom": 5, "magnetic_order": "ferrimagnetic", "kind_of_order_is_decided_in_this_method": false}, "notes_on_the_results": {"notes": ["With 2% less and more volume (steps of 0.02 in ln V), and the shape and atoms relaxed, in the same magnetic order, the pressure changes by +1.51 and −1.55 GPa, which is a bulk modulus of 76.5 GPa. Each 1% of volume changes a by 0.28% and c by 0.45%.", "The integral of the spin density's size, which is 2.40 μB per atom, changes by −3.50% when squeezed and by +3.06% when stretched, so d ln m/d ln V is 1.64. The net moment changes by −0.126 and +0.105 μB per formula unit.", "The remaining notes are on the crystal's structure and ground state.", "The magnetic order is undecided, since the lowest states are too close to rank with confidence."]}, "run_times": {"this_property": ["r²SCAN relaxation in a fixed cell, 5 runs (12 atoms, 486 k-points, spin-polarised): from 13 s (1 step) to 48 s (3 steps) on 16 vCPUs, summing to 2.1 min."]}}